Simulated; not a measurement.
{"formula": "Pr2O2S", "space_group": "P-3m1", "property": "phonon spectrum", "method": {"name": "harmonic phonons by finite displacements in r²SCAN", "program": "Our DFT code for the forces and phonopy 4.13 for the interpolation, with our own scripts for the force constants and sums", "known_error": "In our tests of r²SCAN on insulators without moments, the highest optical frequency at Γ, without any longitudinal shift, was typically 1.3% from the measured one (91 crystals) and the entropy at 298 K 1.2% (62), with nine in ten within about 6 and 4%, but one soft polar mode was 30% too low."}, "notes": ["The force constants are from frozen waves at 13 distinct wavevectors, on a superlattice that is at least 16 Å across.", "The LO–TO splitting is from Born charges and ε∞ found by perturbation theory in our DFT code with r²SCAN.", "The optical frequencies at Γ are without the shift of the longitudinal modes.", "The sums over the modes are given whether or not the crystal survives to each temperature, and leave out anharmonicity and thermal expansion.", "The sums also lack the part of the 4f electrons that are held in the core.", "An instability between the calculated wavevectors could be missed, as could a weak one to a uniform strain.", "The Debye temperature is that of a Debye spectrum with the same mean frequency, and can lie far from the usual one, which rests on the sound waves.", "The dispersion's lines are in the reciprocal axes of the conventional cell, and run from Γ up to the wave that doubles the primitive cell. A point with * is interpolated, which is least sure for the lowest branches, and can make a real mode imaginary. At ζ = 0 the longitudinal modes have their shift for that direction.", "Our tests of these vibrations against measurement had no crystal with a partly filled 4f shell in the core.", "The remaining notes are on the crystal's structure and ground state.", "Pr is calculated as trivalent, with its 4f electrons held in the core, so their moment and levels are left out. Its PAW file is pslibrary's, regenerated with an added f projector that was set by agreement with VASP.", "Pr's filled 4f level can really lie above the anions' bands, and narrow the gap greatly.", "The gap in r²SCAN is usually too narrow, unless a real 4f level lies inside it."], "structure": {"cell": {"a": 4.014, "c": 6.896}, "sites": [["Pr", "2d", "1/3", "2/3", 0.2803], ["O", "2d", "1/3", "2/3", 0.629], ["S", "1a", 0, 0, 0]], "relaxed_in": "r²SCAN", "starting_structure": "a calculated one from the Materials Project"}, "values": {"has_imaginary_modes": false, "highest_frequency_cm-1": 528, "optical_frequencies_at_gamma_cm-1": [107, 107, 196, 196, 201, 234, 344, 344, 398, 398, 419, 420], "highest_longitudinal_frequency_at_gamma_cm-1": 527, "frequencies_at_zone_boundary_cm-1": {"A": [63, 63, 88, 88, 106, 154, 195, 195, 319, 347, 347, 395, 395, 417, 528], "L": [90, 100, 128, 128, 186, 205, 214, 227, 234, 305, 334, 344, 399, 465, 488], "M": [94, 120, 125, 128, 187, 198, 208, 222, 239, 305, 333, 346, 398, 458, 495]}, "dispersion_cm-1": {"(ζ, 0, 0)": {"ζ = 0": [0, 0, 0, 107, 107, 196, 201, 228, 234, 344, 398, 398, 419, 420, 493], "ζ = 1/8*": [35, 39, 66, 110, 122, 195, 198, 230, 233, 340, 370, 396, 410, 441, 493], "ζ = 1/4": [64, 73, 117, 122, 151, 182, 202, 230, 233, 325, 342, 388, 398, 459, 492], "ζ = 3/8*": [85, 101, 122, 141, 179, 183, 206, 225, 236, 309, 330, 363, 400, 461, 492], "ζ = 1/2": [94, 120, 125, 128, 187, 198, 208, 222, 239, 305, 333, 346, 398, 458, 495]}, "(ζ, ζ, 0)": {"ζ = 0": [0, 0, 0, 107, 107, 196, 201, 228, 234, 344, 398, 398, 419, 420, 493], "ζ = 1/6*": [78, 82, 122, 135, 157, 178, 206, 230, 230, 325, 335, 376, 401, 466, 485], "ζ = 1/4": [104, 112, 127, 160, 176, 183, 215, 225, 234, 305, 325, 349, 409, 474, 475], "ζ = 1/3*": [118, 118, 125, 175, 182, 182, 220, 220, 238, 295, 331, 331, 415, 473, 473], "ζ = 1/2": [94, 120, 125, 128, 187, 198, 208, 222, 239, 305, 333, 346, 398, 458, 495]}, "(0, 0, ζ)": {"ζ = 0": [0, 0, 0, 107, 107, 196, 196, 201, 310, 344, 344, 398, 398, 419, 527], "ζ = 1/8*": [20, 20, 33, 105, 105, 196, 196, 196, 312, 344, 344, 397, 397, 419, 527], "ζ = 1/4": [39, 39, 64, 100, 100, 183, 195, 195, 315, 345, 345, 396, 396, 418, 527], "ζ = 3/8*": [55, 55, 91, 93, 93, 165, 195, 195, 318, 347, 347, 395, 395, 418, 528], "ζ = 1/2": [63, 63, 88, 88, 106, 154, 195, 195, 319, 347, 347, 395, 395, 417, 528]}}, "density_of_states": {"bin_width_cm-1": 40, "percent_of_modes": [0, 3, 14, 10, 12, 19, 1, 5, 11, 7, 4, 7, 6, 0]}, "mean_frequency_cm-1": 254, "mean_frequency_by_element_cm-1": {"Pr": 142, "O": 381, "S": 225}, "debye_temperature_of_the_mean_frequency_K": 488, "widest_gap_cm-1": 0, "zero_point_energy_meV_per_atom": 47.3, "vibrational_free_energy_meV_per_atom": {"50 K": 47, "100 K": 45, "200 K": 32, "298 K": 10, "600 K": -96, "1000 K": -296}, "vibrational_entropy_J_per_K_mol_atoms": {"50 K": 1.8, "100 K": 6.9, "200 K": 17.2, "298 K": 25.3, "600 K": 41.4, "1000 K": 53.9}, "isochoric_heat_capacity_J_per_K_mol_atoms": {"50 K": 4.2, "100 K": 11.0, "200 K": 18.6, "298 K": 21.6, "600 K": 24.0, "1000 K": 24.6}, "isochoric_specific_heat_at_298_K_J_per_g_K": 0.312, "mean_on_site_force_constant_N_per_m": {"Pr": 201, "O": 144, "S": 101}, "rms_displacement_along_one_axis_at_298_K_Å": {"Pr": 0.066, "O": 0.079, "S": 0.079}, "rms_displacement_along_one_axis_at_0_K_Å": {"Pr": 0.031, "O": 0.056, "S": 0.05}, "rms_displacement_by_axis_at_298_K_Å": {"Pr": {"c": 0.067, "perpendicular to c": 0.066}, "O": {"c": 0.078, "perpendicular to c": 0.079}, "S": {"c": 0.074, "perpendicular to c": 0.081}}}, "ground_state": {"method": "r²SCAN", "program": "our DFT code", "energy_above_hull_meV_per_atom": 0, "magnetic_order_without_4f_moments": "none"}, "notes_on_the_results": {"notes": ["The zone's boundary is listed only where a wave doubles the cell. The softest mode there has 92% of its kinetic energy on Pr, and moves the atoms mostly perpendicular to c. Pr moves furthest.", "The spectrum has no gap wider than 6 cm⁻¹."]}, "run_times": {"this_property": ["Our DFT code, r²SCAN single point, 22 runs: from 6 s (5 atoms, 192 k-points) to 29 s (10 atoms, 96 k-points) on 4 vCPUs (AMD EPYC), summing to 7.3 min.", "Our DFT code, r²SCAN single point, 44 runs (20 atoms, 48 k-points): 10 to 20 s each on 16 vCPUs (AMD EPYC), summing to 10 min.", "Our DFT code, r²SCAN DFPT permittivity and Born charges with their ground state (5 atoms, 144 k-points, 144-point k-mesh for the field's response in a reduced basis, 600-point k-mesh for the sum of the electric susceptibility): 69 s on 4 vCPUs (AMD EPYC).", "phonopy, phonon spectrum and thermal properties from given force constants (5 atoms): 2 s on 4 vCPUs (AMD EPYC).", "phonopy, phonon density of states from given force constants (5 atoms): 2 s on 4 vCPUs (AMD EPYC).", "phonopy, phonon dispersion from given force constants (5 atoms): 2 s on 4 vCPUs (AMD EPYC).", "Together these used 3.3 vCPU-hours."]}}